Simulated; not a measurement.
{"formula": "MgAgAu2", "space_group": "Fm-3m", "property": "plasma frequency and Fermi velocity", "method": {"name": "r²SCAN", "program": "The DFT code and BoltzTraP2 26.3.1", "known_error": "In our tests on 28 metals, its plasma frequencies missed the measured ones by 13% in the median and were mostly too high, most of all in the magnets Fe and FeSn, at 1.7 and 2.6 times the measured."}, "notes": ["BoltzTraP2 interpolated the bands from 104 irreducible k-points. The sums over the Fermi surface are at 300 K, without spin–orbit coupling. The plasma frequency is Drude's, unscreened. All electrons are taken to have one mean free path λ, which isn't calculated. Correlations that make electrons heavier are left out."], "structure": {"cell": {"a": 6.539}, "sites": [["Mg", "4a", 0, 0, 0], ["Ag", "4b", 0.5, 0.5, 0.5], ["Au", "8c", 0.25, 0.25, 0.25]], "relaxed_in": "r²SCAN", "starting_structure": "a calculated one from the Alexandria database"}, "values": {"plasma_frequency_eV": 8.59, "rms_fermi_velocity_1e5_m_per_s": 13.7, "resistivity_times_mean_free_path_1e-16_ohm_m2": 9.17}, "ground_state": {"method": "r²SCAN", "program": "dft", "energy_above_hull_meV_per_atom": 22, "magnetic_order": "none"}, "notes_on_the_results": {"notes": ["On their own k-mesh, these sums have 0.26 states per eV and atom at the Fermi level.", "The remaining notes are on the crystal's structure and ground state.", "Another structure of this formula, one from Alexandria in space group Pmmn, lies 20 meV per atom below the crystal."]}, "run_times": {"this_property": ["r²SCAN single point with band energies, 3 runs (4 atoms, 9×9×9 k-mesh): from 6 s (bands at 45 k-points) to 19 s (bands at 320 k-points) on 4 vCPUs (Intel Xeon), summing to 36 s.", "BoltzTraP2, band interpolation and Boltzmann transport, 2 runs (4 atoms, 3 bands): 8 s (45 irreducible k-points) and 8 s (104 irreducible k-points) on 4 vCPUs (Intel Xeon).", "Together these used 3.5 vCPU-minutes."]}}